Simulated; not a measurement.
{"formula": "MgZnO2", "space_group": "I-42d", "property": "surface energy and band edges", "of": {"face": "(1 1 0)", "termination": "MgZnO2, with MgZnO2 at 1.61 Å beneath it as cut"}, "method": {"name": "r²SCAN on a slab, with HSE06 for the band edges that are marked so", "program": "dft", "known_error": "In our tests on ten faces, ionisation energies were on average 0.4 eV off in HSE06 and 0.8 in r²SCAN, and up to 1.1 and 1.7 too low (MgO), and seven faces' affinities 0.3 and 0.4 eV off on average, and up to 0.9 and 1.2; the surface energy is untested."}, "notes": ["The band edges are the crystal's own, and leave out the face's states in the gap.", "The cut breaks 6.8 Mg–O (1.96 Å) and 6.8 Zn–O (1.98 Å) bonds per nm², for the two new faces together.", "The slab is bare and stoichiometric. A learned potential (PET-OMat) chose its cut and starting positions, from which r²SCAN relaxed it, with its middle held. A reconstruction may have been missed.", "The remaining notes are on the crystal's structure and ground state.", "The gap in r²SCAN is typically 20 to 30% too narrow, by our tests."], "caution": "The crystal's structure or ground state is in some doubt; see the notes after the results.", "structure": {"cell": {"a": 4.541, "c": 9.161}, "sites": [["Mg", "4a", 0, 0, 0], ["Zn", "4b", 0, 0, 0.5], ["O", "8d", 0.2472, 0.25, 0.125]], "relaxed_in": "r²SCAN", "starting_structure": "a calculated one from the Alexandria database", "slab": {"atoms": 48, "thickness_A": 19.3, "surface_cell": {"a": 5.59, "b": 5.59, "gamma": 109.9}}}, "values": {"surface_energy_J_per_m2": 1.34, "ionisation_energy_eV": 5.99, "electron_affinity_eV": 3.43, "ionisation_energy_hse06_eV": 6.82, "electron_affinity_hse06_eV": 3.06, "gap_at_face_eV": 2.35, "filled_surface_states_above_valence_top_eV": 0.22, "tensile_surface_stress_averaged_over_directions_N_per_m": -0.7, "outer_atoms_move_out_from_slab_middle_A": {"O": -0.03, "Mg": -0.12, "Zn": -0.25}}, "ground_state": {"method": "r²SCAN", "program": "dft", "energy_above_hull_meV_per_atom": 69, "magnetic_order": "none"}, "notes_on_the_results": {"notes": ["The remaining notes are on the crystal's structure and ground state.", "Another structure of this formula, one from the Materials Project in space group R-3m, lies 19 meV per atom below the crystal."]}, "run_times": {"this_property": ["The learned potential PET-OMat, first guess at the structure, which DFT may not use (8 atoms): 9 s on 4 vCPUs (AMD EPYC).", "The learned potential PET-OMat, screening and relaxations of candidate slabs, 3 runs (at most 128 atoms): from 32 s (1 face) to 7.6 min (13 faces) on 16 vCPUs (AMD EPYC), summing to 9.4 min.", "r²SCAN relaxation in a fixed cell, 6 runs (cell with vacuum): from 15 s (32 atoms, 9 k-points, 4 steps) to 57 s (88 atoms, 8 k-points, 5 steps) on 16 vCPUs (Intel Xeon), summing to 3.0 min.", "r²SCAN single point, 7 runs: from 7 s (8 atoms, 128 k-points) to 37 s (48 atoms, 6 k-points, cell with vacuum) on 4 vCPUs (Intel Xeon), summing to 2.4 min.", "r²SCAN single point, 5 runs (cell with vacuum): from 23 s (48 atoms, 16 k-points) to 60 s (88 atoms, 10 k-points) on 16 vCPUs (Intel Xeon), summing to 2.9 min.", "r²SCAN single point with band energies, 3 runs (cell with vacuum): from 56 s (48 atoms, 16 k-points, bands at 38 k-points) to 2.0 min (88 atoms, 10 k-points, bands at 18 k-points) on 16 vCPUs (Intel Xeon), summing to 4.6 min.", "r²SCAN single point with band energies, 2 runs (8 atoms, bands at 1 k-point): 4 s (75 k-points) and 5 s (5×5×5 k-mesh) on 4 vCPUs (Intel Xeon).", "HSE06 single point, 4 runs: from 9 s (8 atoms, 5×5×5 k-mesh) to 84 s (48 atoms, 6 k-points, cell with vacuum) on 16 vCPUs (Intel Xeon), summing to 3.6 min.", "Together these used 6.5 vCPU-hours.", "These runs were for 3 cuts of its faces together."]}}